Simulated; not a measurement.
{"step": "NH3* + F* → NH2* + HF*", "covered_by": "F*, 8 in the cell, or 7.2 a nm²", "face": "Mo(321)", "about": "Part of a network of reactions for the thermal atomic layer deposition of Mo on itself. The slab was cut from the crystal at rev-vdW-DF2's lattice (a = 3.149 Å), and is 8.2 Å thick, with its lowest 45% of atoms held. It has narrow (110) terraces, between close-packed steps. In rev-vdW-DF2's tests of this slab with Cl, CO and an adatom, a finer k-mesh than the energies' moved an energy of adsorption by up to 0.02 eV (0.9%), a wider cell (where the site was the same) by 0.010 eV (0.5%), and more held layers by 0.007 eV (0.4%), where the percentages are of those energies' mean size.", "method": "Plane-wave PAW DFT in our DFT code. rev-vdW-DF2 made the structures and vibrations, from starts that learned potentials proposed, and r²SCAN+rVV10, optB88-vdW and RPBE are single points on those structures. optB88-vdW is close kin to rev-vdW-DF2, so their agreement shows little. RPBE has no dispersion, so it binds large fragments too weakly, to the slab and to each other. A star marks what is adsorbed. Energies are electronic, with no zero-point energy unless they say so. PET-MAD ran with D3 dispersion. The slab is Mo66, with its lowest 30 atoms held, in a cell of 1.11 nm² by 25 Å, with a dipole correction. Its k-mesh is 2×2 shifted for structures and 3×3 for energies, which are extrapolated from a Gaussian smearing of 0.2 eV. Each energy had a search for lower electronic states. rev-vdW-DF2's also tested for a magnet, and the other methods have spin only where it found one. In a bond or a structure the slab's atoms are marked (s) and the layer's (l), and z is from the slab's highest atom under the layer alone. Atoms count as bonded within 1.22 times the sum of their covalent radii plus 0.1 Å, and hollows of different stacking aren't told apart. Wavenumbers are with the slab held still, so by the reduced mass the stretch of a bond to one of its atoms is too low, by up to about half where that atom is much the lighter. The layer is held still too, so the stretch of a heavy atom's bond to one of its light atoms can be several times too low. The layer's copies are spectators, and whatever the equation names is added to them. Every structure has that same count, which stay whole on the slab but are arranged anew, and its energy is taken against the layer alone, as its own search arranged it, which needn't be the lowest way. What is added can squeeze the spectators into the rest of a small cell, which can cost more than on a wide face at this coverage. Only a metal atom that is added, bare or in a complex, may bond to spectators, and not if one of its ligands is their like. Any other bond to one counts as another species, and so as another step. Whether such a layer would form, or last at a process's temperature, isn't tested here. Each reactant and product is at its lowest found, in a cell of its own with the whole layer.", "the_layer_alone_in_rev-vdW-DF2": {"copies_by_their_bonds": {"F to 2 Mo": 6, "F to 3 Mo": 2}}, "search": "The learned potential PET-MAD began 18 scans and 40 guesses with the bonds half made, tried tops in 64 further arrangements of the spectators, and refined the lowest. DFT tried 3 of its lowest paths, and a lower one may exist. Moves between sites, of the spectators too, are taken to be faster than the step.", "known_errors": ["Against 15 barriers of small molecules on Ru, Rh, Ir and NiAl, derived from measurements (three are those of functionals that match molecular beams, one of them RPBE), the mean absolute error was 0.41 eV (46% of the mean size) in rev-vdW-DF2, 0.50 (55%) in r²SCAN+rVV10, 0.35 (39%) in optB88-vdW and 0.16 (18%) in RPBE. On average rev-vdW-DF2 put the 7 from the gas 0.56 eV (77%) too low, the 5 splittings on the surface 0.29 eV (31%) too low and the 3 recombinations 0.28 eV (22%) too high. In rev-vdW-DF2, 29 differences between them of over 0.2 eV (0.87 on average) were 58% off, and 86% had the right sign. So rev-vdW-DF2 missed our pass mark (0.2 eV and 25%, with differences under 50% off and 85% right in sign). RPBE met it. Trends between faces are barely tested. No measured case had a halogen, a precursor or a large ligand, or was on Mo or a silicide.", "That check is of clean faces. Among spectators only two values were checked, water's binding among O on Ru and CO's barrier to burning among O on Rh (with 0.44 of a layer, against the measured 0.5), and the mean absolute error was 0.18 eV (20% of the mean size) in rev-vdW-DF2, 0.33 (37%) in r²SCAN+rVV10, 0.18 (21%) in optB88-vdW and 0.27 (30%) in RPBE. These are too few for a pass.", "A lower arrangement may exist. A fragment that is no step's reactant has seldom had such a start.", "Of 161 random states and tops on covered faces, a search twice as long from another seed found one lower by over 0.1 eV for 29 (18%), by 1.12 eV at most, and only a higher one for 25. It found one for 1 of the 2 that had none.", "In 14 random cases with no spin in the narrower cells, VASP's r²SCAN+rVV10 gave the saddles' heights over their two ends within 0.008 eV of this program's on average (1.0% of their mean size), and 0.04 eV at worst."], "outcome": "The top is a saddle that was converged on DFT's forces, with a negative curvature along its mode. DFT relaxations from its two sides gave the structures before and after it. Those could stop at 0.05 eV/Å, so either may be a shelf and no true minimum.", "top_above_the_reactants_eV": {"covered": {"rev-vdW-DF2": 1.38, "r²SCAN+rVV10": 1.47, "optB88-vdW": 1.44, "RPBE": 1.4, "range": "0.09 eV, 6% of their mean size (0.09 eV without RPBE)"}, "clean": {"rev-vdW-DF2": 1.16, "r²SCAN+rVV10": 1.2, "optB88-vdW": 1.2, "RPBE": 1.17}}, "top_above_the_products_eV": {"covered": {"rev-vdW-DF2": 0.39, "r²SCAN+rVV10": 0.38, "optB88-vdW": 0.39, "RPBE": 0.43, "range": "0.05 eV, 13% of their mean size (0.01 eV without RPBE)"}, "clean": {"rev-vdW-DF2": 0.33, "r²SCAN+rVV10": 0.31, "optB88-vdW": 0.31, "RPBE": 0.32}}, "reaction_energy_eV": {"covered": {"rev-vdW-DF2": 0.98, "r²SCAN+rVV10": 1.09, "optB88-vdW": 1.04, "RPBE": 0.97, "range": "0.12 eV, 12% of their mean size (0.11 eV without RPBE)", "signs": "agree"}, "clean": {"rev-vdW-DF2": 0.83, "r²SCAN+rVV10": 0.9, "optB88-vdW": 0.89, "RPBE": 0.85}}, "rise_of_the_top_from_the_clean_face_eV": {"rev-vdW-DF2": 0.67, "r²SCAN+rVV10": 0.77, "optB88-vdW": 0.64, "RPBE": 0.93, "range": "0.29 eV, 39% of their mean size (0.13 eV without RPBE)", "signs": "agree"}, "rates": {"about": "By transition-state theory, at kT/h over the highest in free energy of the top and the two sides, with no tunnelling, diffusion or count of equivalent paths. Where two fragments meet, a constant is per site, and is to be multiplied by both coverages. The adsorbate's atoms vibrate harmonically on a rigid slab, with imaginary modes and those under 50 cm⁻¹ raised to that, which understates the entropy of what is loosely bound. They leave out the layer's own vibrations and the entropy of its arrangements.", "°C": [200, 300, 400], "forward": {"rev-vdW-DF2_zero_point_change_to_the_top_eV": -0.12, "rev-vdW-DF2_prefactor_over_the_top_at_300_°C_per_s": "2.8e+12", "log10_rate_constant_per_s": {"rev-vdW-DF2": [-0.9, 1.4, 3.1], "r²SCAN+rVV10": [-1.9, 0.6, 2.4], "optB88-vdW": [-1.5, 0.9, 2.6], "RPBE": [-1.1, 1.3, 2.9], "range": [1.0, 0.8, 0.7], "range_without_RPBE": [1.0, 0.8, 0.7]}}, "backward": {"rev-vdW-DF2_zero_point_change_to_the_top_eV": -0.07, "rev-vdW-DF2_prefactor_over_the_top_at_300_°C_per_s": "5.3e+12", "log10_rate_constant_per_s": {"rev-vdW-DF2": [9.3, 9.9, 10.3], "r²SCAN+rVV10": [9.4, 10.0, 10.4], "optB88-vdW": [9.3, 9.9, 10.3], "RPBE": [9.0, 9.6, 10.1], "range": [0.4, 0.4, 0.3], "range_without_RPBE": [0.1, 0.1, 0.1]}}}, "in_rev-vdW-DF2": {"apart": {"NH3*": "N to 1 Mo", "F*": "F to 3 Mo", "HF*": "F to 1 Mo", "NH2*": "N to 2 Mo"}, "along_the_path": {"before": {"eV_against_the_top_on_the_structures_mesh": -1.16, "parting_N1–H3_Å": 1.04, "forming_H3–F5_Å": 1.82, "bonded": "N to 1 Mo; F to 1 Mo"}, "top": {"eV_against_the_top_on_the_structures_mesh": 0.0, "parting_N1–H3_Å": 1.44, "forming_H3–F5_Å": 1.07, "bonded": "N to 2 Mo; F to 1 Mo"}, "after": {"eV_against_the_top_on_the_structures_mesh": -0.13, "parting_N1–H3_Å": 2.21, "forming_H3–F5_Å": 0.95, "bonded": "N to 2 Mo"}}, "at_the_top": {"bonds_to_the_slab_Å": {"N1–Mo(s)": [2.28, 2.37], "F5–Mo(s)": [2.47]}, "own_bonds_Å": {"N1–H2": 1.03, "N1–H4": 1.03, "H3–F5": 1.07}, "bader_charge_e": -0.61, "bader_charges_e": {"N1": -1.24, "H2": 0.38, "H3": 0.61, "H4": 0.38, "F5": -0.74}, "work_function_eV": {"the_layer_alone": 5.6, "with_it": 5.38}, "wavenumbers_cm-1": "286i 70 115 164 303 401 551 686 748 994 1188 1499 1718 3289 3371", "to_the_nearest_spectators_Å": ["H4–F(l) 2.49", "H2–F(l) 2.65", "F5–F(l) 3.18"], "structure_Å": "N1 0.00 0.00 0.93; H2 -0.85 -0.50 1.20; H3 0.93 -1.02 1.34; H4 0.20 0.69 1.67; F5 1.70 -1.77 1.34; Mo(s) -0.53 1.30 -0.86; Mo(s) 1.44 -0.63 -0.84; F(l) 1.59 2.75 1.55; F(l) -2.28 -2.71 1.53; F(l) 3.58 -4.11 0.30"}}, "doubts": ["Some of these results are doubtful; see the notes after them."], "notes_on_the_results": {"doubts": ["In rev-vdW-DF2 1 of 5 starts of HF* didn't stay as they were. The lowest of those became F* + H*, 0.07 eV above the given state, which may be short-lived."]}, "run_times": ["a search for a fragment's layers with the learned potential PET-MAD (92 atoms): 2,393 s on 16 vCPUs (AMD EPYC).", "anneals by molecular dynamics, and relaxations with a learned potential, and not DFT (74 atoms): 126 s on one shared H100.", "relaxations with a learned potential, and not DFT (74 atoms): 2 s on one shared H100.", "rev-vdW-DF2 relaxation of a slab in our DFT code, 4 runs (74 atoms): 73 to 157 s each on 16 vCPUs (AMD EPYC).", "rev-vdW-DF2 single point on a slab in our DFT code, with a search for lower electronic states, 3 runs (74 to 79 atoms): 34 to 566 s each on 16 vCPUs (AMD EPYC, Intel Xeon).", "a search for a fragment's poses with the learned potential PET-MAD (70 atoms): 137 s on 16 vCPUs (AMD EPYC).", "a search for a step's saddles with the learned potential PET-MAD, 2 runs (71 to 79 atoms): 688 to 840 s each on 16 vCPUs (AMD EPYC).", "a search for a fragment's poses among spectators with the learned potential PET-MAD (78 atoms): 215 s on 16 vCPUs (AMD EPYC).", "rev-vdW-DF2 search for a saddle and its ends in our DFT code, with the learned potential PET-MAD choosing the steps (79 atoms): 686 s on 16 vCPUs (AMD EPYC).", "r²SCAN+rVV10 single point on a slab in our DFT code, with a search for lower electronic states, 2 runs (74 to 79 atoms): 193 to 225 s each on 16 vCPUs (AMD EPYC).", "optB88-vdW single point on a slab in our DFT code, with a search for lower electronic states, 2 runs (74 to 79 atoms): 50 to 78 s each on 16 vCPUs (Intel Xeon).", "RPBE single point on a slab in our DFT code, with a search for lower electronic states, 2 runs (74 to 79 atoms): 74 to 101 s each on 16 vCPUs (Intel Xeon).", "rev-vdW-DF2 force constants of an adsorbate by finite differences in our DFT code (79 atoms): 1,264 s on 16 vCPUs (Intel Xeon)."]}